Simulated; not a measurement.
{"formula": "CaSnRuO6", "space_group": "P-31c", "property": "lattice thermal conductivity", "of": {"temperature_K": 600}, "method": {"name": "the phonons' Boltzmann equation with three-phonon, four-phonon and isotope scattering but none by electrons or spins, and wave-like tunnelling between branches, on forces from r²SCAN", "program": "The DFT code, phono3py 4.13 and FourPhonon 1.3, with our own scripts for the force constants", "known_error": "In our test on six metals, against the lattice's part in published calculations that have the electrons' scattering, three came within 15% and three were about 2 to 4 times too high, and four carbides and nitrides that we checked for their high values were 4 to 9 times too high."}, "notes": ["The crystal is taken as perfectly ordered, and any mixing of its elements on one kind of site, as in a solid solution, would usually lower the conductivity, and greatly if their masses differ widely.", "The conductivity is a mean over directions, for the perfect lattice as it is at 0 K, whether or not that survives to this temperature.", "The force constants were fitted to the forces in 78 randomly displaced supercells, without the long-range forces of Born charges, which need a gap.", "The forces are those of the ferromagnetic state that was calculated, at 0 K. Heat that the spins carry is left out, and so is their scattering of phonons. That scattering would lower the lattice's part, above all where the spins are disordered.", "In r²SCAN the crystal has no gap, or one of under 0.1 eV. Heat that electrons carry, which is most of a good metal's, is left out, and so is their scattering of phonons. In our test, InAs, InSb and black phosphorus, whose calculated gaps are under 0.1 eV, came within 13% of their measured conductivities. Cu, TiC and θ-TaN came within 15% of the lattice's part in published calculations that have that scattering, but W was 4 times as high. Al was about 2 to 3.5 times as high as published even without it. TiN, HfN, TaC and NbC, which were checked for their high values, were 4 to 9 times as high as published lattice parts.", "The strongest bonds set the cubic forces' share, which says little of a loosely held atom.", "The carriers' medians are weighted by the heat that each mode carries, and that of the free path needn't be the product of the other two. These medians follow whichever modes still carry the heat, so more scattering can raise them.", "Branches are counted from the lowest at each wavevector.", "The phonons' mesh has 405 wavevectors, and a listed mode's share of the heat is that of all its equivalent wavevectors together. The modes nearest Γ also stand for the longer waves that the mesh misses, so their shares, and those of the lowest frequencies, depend on the mesh.", "Tunnelling between branches is in the conductivity, and is left out of the shares of the heat and of the medians.", "The heat capacity and the diffusivity too are the vibrations' alone.", "The supercells' electrons are smeared by 0.2 eV, which weakens any anomaly that comes from the Fermi surface.", "Wavevectors q are in the reciprocal axes of the conventional cell.", "The values leave out spin–orbit coupling.", "The remaining notes are on the crystal's structure and ground state.", "Without a U, r²SCAN can turn an insulating oxide or halide with moments into a metal.", "The magnetic orders were compared without spin–orbit coupling, which is strong on Ru, and can change which is lowest.", "r²SCAN can give a metal moments that are too large, or that the real one lacks, and can choose the wrong order."], "caution": "Some of these results are doubtful; see the notes after them.", "structure": {"cell": {"a": 5.274, "c": 9.799}, "sites": [["Ca", "2b", 0, 0, 0], ["Sn", "2c", "1/3", "2/3", 0.25], ["Ru", "2d", "2/3", "1/3", 0.25], ["O", "12i", 0.0206, 0.3776, 0.6405]], "relaxed_in": "r²SCAN", "starting_structure": "a calculated one from the Alexandria database"}, "values": {"conductivity_W_per_m_K": 2.3, "conductivity_by_axis_W_per_m_K": {"a": 2.8, "b": 2.8, "c": 1.5}, "isotopically_pure_conductivity_W_per_m_K": 2.4, "conductivity_in_100_nm_grains_W_per_m_K": 2.0, "conductivity_by_axis_within_one_100_nm_grain_W_per_m_K": {"a": 2.3, "b": 2.3, "c": 1.3}, "frequency_below_which_heat_is_carried_in_100_nm_grains_cm-1": {"50%": 61, "90%": 182}, "percent_of_heat_by_the_lowest_three_branches_in_100_nm_grains": 59, "lattice_thermal_diffusivity_mm2_per_s": 0.8, "isochoric_heat_capacity_MJ_per_m3_K": 2.94, "heat_carriers": {"median_free_path_nm": 14, "median_speed_km_per_s": 2.7, "median_lifetime_ps": 4.8, "percent_of_heat_capacity_that_carries_half_the_heat": 0.69}, "frequency_below_which_heat_is_carried_cm-1": {"50%": 57, "90%": 164}, "percent_of_heat_by_frequency_cm-1": {"0 to 50": 29, "50 to 100": 48, "100 to 150": 12, "150 to 200": 4, "200 to 250": 1, "250 to 300": 1, "over 300": 4}, "percent_of_heat_by_branch": {"1": 21, "2": 18, "3": 27, "4": 3, "5": 5, "6": 4, "7 to 54": 22}, "modes_that_carry_the_most_heat": [{"branch": 3, "at": "q = (1/9, 0, 0)", "equivalent_wavevectors": 6, "frequency_cm-1": 54, "speed_km_per_s": 6.5, "lifetime_ps": 12, "percent_of_heat": 13.4}, {"branch": 3, "at": "q = (1/9, 0, 1/5)", "equivalent_wavevectors": 12, "frequency_cm-1": 62, "speed_km_per_s": 5.8, "lifetime_ps": 4.8, "percent_of_heat": 6.9}, {"branch": 1, "at": "q = (1/9, 0, 1/5)", "equivalent_wavevectors": 12, "frequency_cm-1": 29, "speed_km_per_s": 2.6, "lifetime_ps": 15, "percent_of_heat": 4.3}, {"branch": 2, "at": "q = (1/9, 0, 1/5)", "equivalent_wavevectors": 12, "frequency_cm-1": 32, "speed_km_per_s": 3.3, "lifetime_ps": 8.8, "percent_of_heat": 4.1}, {"branch": 1, "at": "q = (1/9, 0, 0)", "equivalent_wavevectors": 6, "frequency_cm-1": 21, "speed_km_per_s": 2.5, "lifetime_ps": 24, "percent_of_heat": 3.9}, {"branch": 2, "at": "q = (1/9, 0, 0)", "equivalent_wavevectors": 6, "frequency_cm-1": 29, "speed_km_per_s": 3.5, "lifetime_ps": 7.7, "percent_of_heat": 2.5}, {"branch": 1, "at": "q = (1/9, 0, 2/5)", "equivalent_wavevectors": 12, "frequency_cm-1": 41, "speed_km_per_s": 2.4, "lifetime_ps": 12, "percent_of_heat": 2.2}, {"branch": 3, "at": "q = (0, 0, 1/5)", "equivalent_wavevectors": 2, "frequency_cm-1": 29, "speed_km_per_s": 4.2, "lifetime_ps": 15, "percent_of_heat": 2.0}], "heat_capacity_weighted_anharmonic_linewidth_percent_of_frequency": 5.5, "cubic_forces_at_classical_thermal_displacements_percent_of_harmonic": 23, "four_phonon_percent_of_heat_carrying_phonons_scattering": 9, "tunnelling_percent_of_conductivity": 20}, "ground_state": {"method": "r²SCAN", "program": "dft", "energy_above_hull_meV_per_atom": 107, "magnetic_order": "ferromagnetic"}, "notes_on_the_results": {"notes": ["The conductivity would be 8% higher without four-phonon scattering, and unchanged in the relaxation-time approximation.", "Our own correction for the longest sound waves, which phono3py's mesh samples poorly, gives 13% of the conductivity.", "The grains' walls are taken to scatter every phonon. The conductivity in grains includes 0.47 W/(m K) of tunnelling, which was calculated again with the walls' scattering added to the modes' widths. The values by axis within one grain include tunnelling.", "Tunnelling isn't calculated again for the mean values without four-phonon scattering and with one isotope of each element, but is held at 0.47 W/(m K).", "By the fitted force constants, the lowest optical mode at Γ is 74 cm⁻¹, moving the atoms mostly perpendicular to c, with 42% of its kinetic energy on Sn, 30% on Ru and 28% on O; and the lowest mode of the waves that double the cell, at A, is 49 cm⁻¹, moving the atoms mostly perpendicular to c, with 37% of its kinetic energy on Sn, 29% on Ru and 27% on O. A mode can be low because its atoms are heavy, so these shares needn't show which atom is held most loosely.", "At 600 K its phonons are strongly damped. Heat then also shifts their frequencies, which is left out, and can change the value by a third or more.", "A separate calculation of its harmonic spectrum, by frozen waves, found no imaginary mode at its own wavevectors.", "The remaining notes are on the crystal's structure and ground state.", "The Ru ions lie on a symmetry axis and, by a rough count from the net moment, may have their d level partly filled. Uniform strains that split it led to no clearly lower state, but no run started from a Jahn–Teller distortion that alternates from ion to ion. So r²SCAN could have missed a gap that needs such a distortion, or an order of the orbitals or charges."]}, "run_times": {"this_property": ["Drawing of randomly displaced supercells: 2 s on 4 vCPUs (AMD EPYC).", "r²SCAN single point, 82 runs (spin-polarised): from 24 s (54 atoms, 3×3×3 k-mesh) to 4.5 min (90 atoms, 30 k-points) on 16 vCPUs, summing to 2.4 h.", "phono3py and FourPhonon, phonon Boltzmann transport with three-phonon scattering and randomly sampled four-phonon processes, after a fit of force constants to given forces (18 atoms, 405 three-phonon q-points): 5.0 min on 16 vCPUs (AMD EPYC).", "Together these used 40 vCPU-hours."]}}